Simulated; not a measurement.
{"formula": "C6H8FeN4O3", "space_group": "P-1", "property": "refractive index and optical absorption", "method": {"name": "r²SCAN+rVV10 by independent particles, moved to HSE06's gap, without excitons, local fields, phonons or spin–orbit coupling", "program": "dft", "known_error": "In our tests on three crystals of molecules or rare-gas atoms the refractive index was 6 to 9% too high, partly because their relaxed cells are denser than the measured ones."}, "notes": ["The onsets rest on HSE06's gap, which is too narrow in such crystals, and leave out excitons, which lower a real edge and so take back much of that error, or reverse it. In our two tests, that gap lay 0.3 and 0.4 eV above the measured edge of absorption.", "Coordinates of k are in the reciprocal axes of the conventional cell.", "The remaining notes are on the crystal's structure and ground state.", "In a crystal of molecules, the gap in r²SCAN+rVV10 was typically 35 to 45% narrower than by G₀W₀ in our tests."], "caution": "Some of these results are doubtful; see the notes after them.", "structure": {"cell": {"a": 6.792, "b": 7.509, "c": 9.311, "alpha": 77.34, "beta": 71.97, "gamma": 78.68}, "sites": [["Fe", "2i", 0.2696, 0.2835, 0.1349], ["C", "2i", 0.0247, 0.2079, 0.2246], ["C", "2i", 0.143, 0.762, 0.1131], ["C", "2i", 0.2048, 0.7167, 0.3691], ["C", "2i", 0.246, 0.4597, 0.2683], ["C", "2i", 0.2551, 0.5716, 0.4724], ["C", "2i", 0.3347, 0.2312, 0.4855], ["O", "2i", 0.1299, 0.8546, 0.7204], ["O", "2i", 0.2882, 0.4392, 0.8292], ["O", "2i", 0.4363, 0.0268, 0.82], ["N", "2i", 0.1993, 0.6464, 0.2454], ["N", "2i", 0.2792, 0.4162, 0.4093], ["N", "2i", 0.2788, 0.3866, 0.9592], ["N", "2i", 0.4464, 0.1091, 0.1667], ["H", "2i", 0.0265, 0.2132, 0.8664], ["H", "2i", 0.1746, 0.8625, 0.371], ["H", "2i", 0.2016, 0.8931, 0.0918], ["H", "2i", 0.2148, 0.6946, 0.0138], ["H", "2i", 0.2264, 0.1421, 0.485], ["H", "2i", 0.2764, 0.5639, 0.5834], ["H", "2i", 0.3253, 0.2367, 0.6032], ["H", "2i", 0.4934, 0.1757, 0.4276]], "relaxed_in": "r²SCAN+rVV10", "starting_structure": "a measured one from the Crystallography Open Database"}, "values": {"refractive_index_at_long_wavelengths": 1.97, "electronic_permittivity": 3.88, "refractive_index_at_589_nm": 2.08, "refractive_index_at_589_nm_by_polarisation": {"at 38° from a": 1.78, "at 50° from c": 1.99, "at 49° from c": 2.42}, "birefringence_at_long_wavelengths": 0.506, "birefringence_at_589_nm": 0.639, "abbe_number": 11, "onset_of_direct_absorption_at_1_per_μm_eV": 3.25, "onset_above_band_gap_eV": 0.08, "onset_of_direct_absorption_at_10_per_μm_eV": 3.34, "direct_absorption_at_589_nm_per_μm": 0, "efficiency_of_an_ideal_solar_cell_0.5_μm_thick_by_direct_absorption_percent": 2.4}, "ground_state": {"method": "r²SCAN+rVV10", "program": "dft", "energy_above_hull_meV_per_atom": 391, "magnetic_order": "none"}, "notes_on_the_results": {"notes": ["Every transition is moved up by 0.97 eV, which makes the least direct gap 3.20 eV, as in HSE06. The band gap in HSE06 is 3.17 eV, and without phonons nothing is absorbed between the two.", "The transition across r²SCAN+rVV10's least direct gap, at the zone-boundary point k = (0.5, 0.5, 0), is forbidden or nearly so: its Kane energy 2|p|²/m is under 0.01 eV. The first transition at that point whose mean Kane energy is 1 eV or more lies 1.11 eV higher.", "Some polarisation reaches 1 per μm at 3.23 eV, and at 4.00 eV all of them do, a spread of 0.77 eV. The first polarisation lies at 50° from c and the last at 39° from a, 85° apart. In between, the strongest absorption falls back to 0.77 per μm, at 3.80 eV.", "Up to 10 eV, the mean ε₂, smoothed by 0.1 eV, has 8 peaks, of which the lowest in energy and the most prominent are 2.0 at 3.4 eV, 9.0 at 4.3 eV, 5.0 at 5.7 eV and 3.5 at 7.9 eV.", "Sunlight (AM1.5G) offers 1.1 mA/cm² above the band gap of 3.17 eV, of which a film 500 nm thick on a mirror, with no reflection at its front, absorbs 0.9. With only the radiative loss of a perfect absorber with that gap, a film's efficiency would be 2.4%.", "If this gap lies between the filled and the empty d levels of Fe, HSE06 may overstate it, since in pyrite it sets such levels over 1 eV farther apart than GW does (Zhang and Jiang, 2021, Front. Chem. 9, 747972). The onsets would then be too high, and the index too low.", "The remaining notes are on the crystal's structure and ground state.", "Its volume ends 9% smaller than in the measured structure from which it began. The calculation leaves out thermal and zero-point expansion."]}, "run_times": {"this_property": ["HSE06 single point with band energies (44 atoms, 24 k-points, bands at 4 k-points): 27 s on 32 vCPUs (Intel Xeon).", "r²SCAN+rVV10 single point with independent-particle optics (44 atoms, 45 k-points, 202 bands, k·p interpolation between the k-points): 36 s on 16 vCPUs (AMD EPYC).", "r²SCAN+rVV10 single point with independent-particle optics (44 atoms, 45 k-points, 1 k-point for the optics, 68 empty bands): 28 s on 16 vCPUs (AMD EPYC).", "Together these used 31 vCPU-minutes."]}}